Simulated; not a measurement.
{"material": "amorphous SiO₂/largely crystalline HfO₂ with an oxide layer of 75% Pm and 25% Sn", "family": "dipole layers between amorphous silica and largely crystalline hafnia", "design": {"dopant": "Sn", "codopant": "Pm", "share": 75}, "added_cations_1e14_per_cm2": {"Pm": 5.44, "Sn": 1.81}, "method": "Learned potentials made this structure. NEP89 quenched the two films, and PET-MAD relaxed them, and then, with every mass set to 25 u, melted the middle of the stack at 5000 K, held it at 3200 K for 4.5 ps, cooled it to 1400 K in 9 ps and then to 100 K, and relaxed it. r²SCAN in our DFT code at 500 eV (PAW, Γ point, dipole correction) then relaxed it for up to 12 steps, towards 0.12 eV/Å. Atoms tagged 0 stayed where the potentials put them, and those tagged 2 moved as one body. The undoped stacks' and crystalline oxides' values were calculated beforehand in our DFT code, with the same PAW files. A threshold shift is the vacuum step of a blank, which is the same stack with a layer of HfO₂, less this stack's. The learned potential is poor for open 4f shells, so it melted La in place of Pm, and only the DFT relaxation tells the two apart. There Pm is trivalent, with its 4f electrons held in the core, so their levels are left out of the gap.", "check_against_measurements": "This method missed its check: for six elements, differences between mean shifts were 0.32 V off, where 0.25 was allowed and predicting no change gives 0.44. That supports a large change's direction, and not its size. The other quantities are unchecked. No measured shift was compared for Pm. No measured shift was compared for Sn.", "limits": "There is no silicon channel, gate metal or fixed charge, and the layer was put at the interface by hand. The potentials have no explicit long-range electrostatics. PET-MAD's energies favour large dipoles more than r²SCAN's do, so it probably exaggerates differences between layers. The slab's free faces can set its gap. The melt's height is fixed by an assumed volume for each oxide, which the added thickness mostly repeats.", "note": "This is one small glass. Its step scatters from glass to glass by 0.6 to 1.2 V, depending on the layer, so only the mean of many is a prediction. A state's shares are as our DFT code divides it among the atoms, and another division would give other shares.", "caution": "Some of these results are doubtful; see the notes after them.", "zero_of_the_shifts": "The blank only adds HfO₂ to HfO₂, which should shift nothing, yet its vacuum step lies 0.26 ± 0.05 V from that of the stack with no layer, for an unknown cause. So the zero of these shifts is unsure by about that much, and those from the blank were mostly more negative than the measured ones.", "threshold_shift_of_all_cells_V": {"mean": -0.425, "standard_error": 0.08, "cells": 123, "mean_from_the_stack_with_no_layer": -0.168}, "r2SCAN": {"vacuum_step_hafnia_less_silica_eV": -3.157, "slab_gap_eV": 2.582, "highest_filled_state_shares": {"O": 0.95, "Si": 0.04, "Hf": 0.0, "Pm": 0.02, "Sn": 0.0}, "lowest_empty_state_shares": {"O": 0.57, "Si": 0.03, "Hf": 0.12, "Pm": 0.11, "Sn": 0.17}, "threshold_shift_V": 2.067, "largest_force_left_eV_per_angstrom": 0.089, "dopants": {"Pm": {"effective_coordination_number": 4.86, "oxygen_bond_angstrom": 2.333, "share_of_its_oxygens_on_Si": 0.63, "share_of_its_oxygens_on_Hf": 0.41}, "Sn": {"effective_coordination_number": 5.18, "oxygen_bond_angstrom": 2.042, "share_of_its_oxygens_on_Si": 0.73, "share_of_its_oxygens_on_Hf": 0.27}}, "Si_O_Si_bridges": 37, "oxygens_on_one_Si": 22, "O_O_bonds": 0}, "structure_from_the_learned_potentials": {"cell_angstrom": [10.5, 10.5, 30.0], "elements": "O O O Si O O Si Si O O O O O O Si O O Si Si O O O Si O O Si Si Si Si O O O Si Si O O O O O O O O O Si O Si O O O O O O Si Si Si O Si O Si O Si O O Si O Si Si O O O O O O O Hf Hf O O O Hf O O O Hf O Hf Hf O O O O Hf O Hf O O Hf O Hf O Hf O O Hf O Hf O O O O O O Hf O O O O Hf Hf Hf O O O O O Hf O Hf O O O Hf Hf Hf O O Hf O Hf O O O O O O Pm Pm Pm O O O Pm O O Sn O Pm Sn O O O O O O Pm", "tags": "010101000100110001111001111100000010100001110011001100111000000011110011212111122111122221111111211112222122122221112211222111121211211221221121111111111111111111111", "positions_angstrom": [[1.491, 1.993, 9.07], [3.189, 5.337, 12.099], [9.067, 2.102, 5.564], [3.54, 0.869, 11.858], [9.126, 8.83, 7.722], [1.632, 7.687, 16.749], [10.117, 4.784, 8.446], [3.852, 3.66, 6.733], [1.049, 8.034, 7.788], [3.167, 7.944, 12.936], [8.272, 7.332, 5.721], [5.706, 0.946, 8.291], [7.189, 2.123, 10.078], [0.321, 10.107, 9.322], [5.2, 6.271, 7.347], [8.322, 10.027, 5.526], [3.523, 3.583, 8.293], [10.175, 7.703, 11.543], [1.278, 7.02, 18.216], [10.425, 1.542, 11.168], [8.874, 7.155, 12.284], [2.605, 4.09, 5.82], [10.39, 8.672, 8.724], [10.464, 9.256, 11.947], [10.454, 3.1, 13.411], [6.809, 2.986, 11.405], [5.982, 9.648, 11.15], [9.577, 2.254, 12.316], [1.323, 4.971, 6.195], [8.034, 4.657, 5.918], [4.728, 7.453, 6.342], [4.507, 6.543, 8.795], [7.152, 0.854, 9.042], [3.943, 8.838, 6.637], [2.728, 7.4, 10.41], [4.949, 4.838, 6.643], [10.41, 4.661, 9.999], [9.481, 3.463, 7.742], [6.614, 1.457, 5.845], [8.233, 0.871, 7.823], [0.058, 4.29, 5.456], [7.152, 10.072, 10.059], [3.406, 0.129, 13.369], [3.966, 7.903, 9.464], [1.112, 4.947, 7.823], [1.286, 8.006, 6.176], [6.488, 9.233, 12.614], [2.254, 0.352, 11.02], [4.82, 10.1, 6.211], [6.773, 6.34, 7.608], [8.398, 3.335, 11.907], [10.104, 7.667, 9.945], [9.26, 3.594, 6.124], [5.319, 1.043, 6.701], [0.996, 0.872, 10.06], [3.962, 8.792, 15.255], [2.982, 9.14, 13.998], [9.29, 6.03, 7.806], [9.034, 8.709, 6.097], [0.013, 8.662, 5.448], [8.076, 6.075, 6.725], [2.578, 8.879, 5.787], [1.52, 6.485, 5.698], [8.101, 0.973, 6.2], [3.31, 2.47, 12.174], [3.749, 4.259, 16.228], [2.558, 6.826, 11.932], [7.364, 5.177, 17.895], [3.565, 8.89, 8.216], [4.25, 2.17, 6.304], [5.106, 8.481, 10.431], [6.064, 2.445, 12.765], [6.937, 5.391, 23.846], [0.578, 10.363, 20.709], [4.225, 5.628, 23.946], [4.561, 8.809, 20.321], [9.09, 10.269, 19.065], [0.285, 5.737, 18.369], [9.933, 3.667, 19.628], [4.342, 1.725, 23.985], [8.249, 0.276, 23.988], [0.916, 6.742, 12.148], [8.398, 1.285, 21.617], [6.908, 7.156, 18.326], [10.208, 3.226, 16.443], [7.007, 7.318, 23.16], [1.443, 3.584, 22.377], [5.304, 7.341, 24.379], [0.023, 3.508, 23.965], [2.381, 0.599, 16.537], [3.229, 7.323, 21.226], [8.904, 2.135, 15.32], [9.137, 9.05, 15.132], [9.745, 1.564, 19.988], [0.038, 0.888, 15.118], [2.629, 3.453, 17.162], [9.6, 9.098, 23.781], [3.87, 9.15, 18.464], [3.739, 5.577, 20.281], [7.078, 8.96, 17.495], [6.459, 3.504, 18.757], [8.066, 8.076, 24.552], [8.352, 6.201, 22.015], [9.216, 5.128, 23.54], [5.732, 1.975, 22.552], [0.703, 3.676, 18.017], [2.756, 2.135, 22.904], [4.936, 5.415, 22.131], [7.96, 2.093, 19.035], [2.371, 5.041, 23.383], [3.02, 0.017, 24.145], [8.524, 9.032, 22.071], [6.427, 3.897, 22.398], [5.583, 1.653, 18.144], [3.496, 9.928, 21.707], [4.832, 3.965, 19.728], [10.299, 6.788, 24.026], [4.215, 8.955, 23.615], [3.73, 7.604, 16.872], [7.138, 0.322, 18.343], [4.673, 3.675, 24.46], [5.533, 0.036, 24.106], [8.06, 3.315, 23.444], [7.963, 6.512, 15.038], [2.232, 4.359, 20.67], [9.317, 5.53, 20.287], [7.348, 4.226, 20.638], [9.427, 1.82, 23.322], [5.422, 7.039, 19.635], [0.248, 0.37, 23.933], [8.535, 7.299, 19.498], [6.629, 5.183, 15.685], [6.869, 0.135, 22.48], [9.864, 8.791, 20.382], [7.872, 3.787, 14.94], [2.918, 7.368, 23.841], [1.729, 0.239, 22.412], [0.886, 1.764, 18.696], [1.335, 6.846, 22.634], [5.84, 8.789, 22.212], [0.361, 1.971, 21.801], [10.428, 4.926, 21.959], [0.877, 8.814, 22.748], [6.138, 10.169, 20.133], [3.362, 5.793, 16.092], [6.897, 8.545, 14.776], [0.338, 9.805, 16.88], [9.122, 5.268, 13.379], [8.848, 1.086, 13.257], [5.864, 4.288, 11.142], [5.624, 5.321, 14.026], [3.35, 1.186, 18.368], [0.223, 7.027, 20.889], [1.443, 9.37, 14.441], [10.082, 9.942, 13.706], [5.688, 6.952, 16.621], [2.05, 1.915, 14.662], [4.69, 4.026, 12.833], [4.925, 0.418, 11.212], [7.932, 0.963, 16.487], [2.79, 6.513, 18.646], [0.616, 8.378, 18.806], [5.247, 4.033, 16.85], [3.678, 3.552, 14.737], [2.237, 3.96, 9.925]]}, "structure_after_r2SCAN": {"cell_angstrom": [10.5, 10.5, 30.0], "elements": "O O O Si O O Si Si O O O O O O Si O O Si Si O O O Si O O Si Si Si Si O O O Si Si O O O O O O O O O Si O Si O O O O O O Si Si Si O Si O Si O Si O O Si O Si Si O O O O O O O Hf Hf O O O Hf O O O Hf O Hf Hf O O O O Hf O Hf O O Hf O Hf O Hf O O Hf O Hf O O O O O O Hf O O O O Hf Hf Hf O O O O O Hf O Hf O O O Hf Hf Hf O O Hf O Hf O O O O O O Pm Pm Pm O O O Pm O O Sn O Pm Sn O O O O O O Pm", "tags": "010101000100110001111001111100000010100001110011001100111000000011110011212111122111122221111111211112222122122221112211222111121211211221221121111111111111111111111", "positions_angstrom": [[1.491, 1.993, 9.07], [3.07, 5.312, 11.945], [9.067, 2.102, 5.564], [3.51, 0.868, 11.701], [9.126, 8.83, 7.722], [1.683, 7.724, 16.377], [10.117, 4.784, 8.446], [3.852, 3.66, 6.733], [1.049, 8.034, 7.788], [3.122, 7.927, 12.82], [8.272, 7.332, 5.721], [5.706, 0.946, 8.291], [7.249, 2.12, 10.066], [0.28, 10.116, 9.283], [5.2, 6.271, 7.347], [8.322, 10.027, 5.526], [3.523, 3.583, 8.293], [10.092, 7.692, 11.466], [1.271, 7.099, 17.844], [10.401, 1.522, 11.102], [8.782, 7.138, 12.166], [2.605, 4.09, 5.82], [10.39, 8.672, 8.724], [10.346, 9.263, 11.788], [10.523, 3.194, 13.19], [6.808, 3.075, 11.299], [5.961, 9.656, 11.105], [9.557, 2.39, 12.134], [1.323, 4.971, 6.195], [8.034, 4.657, 5.918], [4.728, 7.453, 6.342], [4.507, 6.543, 8.795], [7.152, 0.854, 9.042], [3.943, 8.838, 6.637], [2.646, 7.41, 10.326], [4.949, 4.838, 6.643], [10.432, 4.64, 10.0], [9.481, 3.463, 7.742], [6.614, 1.457, 5.845], [8.233, 0.871, 7.823], [0.058, 4.29, 5.456], [7.144, 10.058, 10.035], [3.337, 0.18, 13.228], [3.943, 7.896, 9.447], [1.112, 4.947, 7.823], [1.286, 8.006, 6.176], [6.482, 9.305, 12.576], [2.219, 0.279, 10.936], [4.82, 10.1, 6.211], [6.773, 6.34, 7.608], [8.395, 3.51, 11.784], [10.107, 7.609, 9.884], [9.26, 3.594, 6.124], [5.319, 1.043, 6.701], [0.977, 0.857, 10.003], [3.927, 8.869, 15.058], [2.917, 9.174, 13.82], [9.29, 6.03, 7.806], [9.034, 8.709, 6.097], [0.013, 8.662, 5.448], [8.076, 6.075, 6.725], [2.578, 8.879, 5.787], [1.52, 6.485, 5.698], [8.101, 0.973, 6.2], [3.244, 2.473, 11.99], [3.798, 4.274, 15.979], [2.47, 6.824, 11.83], [7.383, 5.248, 17.568], [3.565, 8.89, 8.216], [4.25, 2.17, 6.304], [5.05, 8.472, 10.461], [6.05, 2.549, 12.655], [6.963, 5.476, 23.462], [0.584, 10.425, 20.344], [4.251, 5.713, 23.562], [4.594, 8.926, 19.958], [9.092, 10.351, 18.686], [0.309, 5.8, 17.994], [9.97, 3.724, 19.282], [4.367, 1.811, 23.601], [8.275, 0.362, 23.604], [0.834, 6.754, 12.126], [8.433, 1.368, 21.24], [6.945, 7.228, 17.953], [10.318, 3.278, 16.171], [7.032, 7.404, 22.775], [1.468, 3.669, 21.992], [5.329, 7.426, 23.994], [0.048, 3.594, 23.581], [2.391, 0.677, 16.107], [3.298, 7.425, 20.896], [8.928, 2.234, 15.091], [9.137, 9.179, 14.959], [9.781, 1.624, 19.611], [0.049, 0.974, 14.831], [2.75, 3.488, 16.99], [9.625, 9.184, 23.397], [3.841, 9.321, 18.143], [3.774, 5.678, 19.927], [7.028, 9.052, 17.138], [6.467, 3.563, 18.41], [8.091, 8.162, 24.168], [8.378, 6.286, 21.63], [9.241, 5.213, 23.155], [5.758, 2.06, 22.168], [0.807, 3.742, 17.738], [2.781, 2.22, 22.519], [4.961, 5.5, 21.747], [7.983, 2.178, 18.68], [2.396, 5.126, 22.998], [3.045, 0.103, 23.761], [8.55, 9.117, 21.686], [6.453, 3.982, 22.013], [5.547, 1.724, 17.886], [3.519, 10.04, 21.318], [4.904, 4.087, 19.444], [10.324, 6.873, 23.641], [4.24, 9.04, 23.231], [3.791, 7.646, 16.612], [7.138, 0.417, 17.992], [4.698, 3.761, 24.076], [5.559, 0.121, 23.721], [8.086, 3.4, 23.06], [8.045, 6.566, 14.83], [2.243, 4.48, 20.287], [9.331, 5.588, 19.908], [7.416, 4.311, 20.288], [9.452, 1.905, 22.938], [5.399, 7.15, 19.182], [0.273, 0.456, 23.548], [8.551, 7.368, 19.13], [6.674, 5.237, 15.37], [6.895, 0.22, 22.095], [9.87, 8.867, 19.977], [7.972, 3.898, 14.644], [2.944, 7.454, 23.457], [1.754, 0.324, 22.028], [1.01, 1.835, 18.427], [1.36, 6.931, 22.25], [5.865, 8.875, 21.828], [0.398, 2.049, 21.425], [10.455, 5.017, 21.576], [0.902, 8.9, 22.364], [6.189, 10.257, 19.818], [3.418, 5.815, 15.895], [6.97, 8.56, 14.626], [0.513, 9.802, 16.428], [9.272, 5.326, 13.248], [8.776, 1.256, 13.082], [5.811, 4.312, 10.946], [5.574, 5.378, 13.794], [3.326, 1.215, 17.942], [0.265, 7.12, 20.491], [1.352, 9.361, 14.191], [9.976, 10.075, 13.464], [5.739, 7.031, 16.242], [2.022, 1.993, 14.281], [4.643, 4.075, 12.626], [4.92, 0.446, 11.116], [7.829, 1.114, 16.166], [2.772, 6.66, 18.356], [0.572, 8.466, 18.366], [5.322, 4.054, 16.53], [3.62, 3.578, 14.505], [2.183, 3.941, 9.855]]}, "notes_on_the_results": {"known_limit": "Where our DFT code holds a lanthanide's 4f shell in the core, it uses pslibrary's PAW files with an added f projector. That projector was set by agreement with VASP, so a repeat in VASP isn't wholly independent. "}, "run_times": ["melt and quench of 2 cells with the learned potential PET-MAD, 64 runs (165 atoms): 2,199 to 6,314 s each on 4 vCPUs (AMD EPYC, Intel Xeon).", "r²SCAN relaxation in our DFT code, 126 runs (165 atoms): 157 to 1,215 s each on 16 vCPUs (AMD EPYC, Intel Xeon).", "HSE06 single point in our DFT code, 4 runs (165 atoms): 413 to 1,012 s each on 16 vCPUs (AMD EPYC, Intel Xeon)."]}